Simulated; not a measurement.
{"material": "amorphous Ca₀.₇Si₀.₃O₁.₃ on InP", "family": "amorphous insulators on silicon, germanium and other cubic channels", "design": {"channel": "InP", "host": "Ca", "guest": "Si", "share": 0.3, "nitrogen": 0}, "what": "one periodic stack of amorphous Ca₀.₇Si₀.₃O₁.₃ and InP(001), with two interfaces", "formula": "Ca47In48O99P40Si20", "method": "A stack is periodic, with two abrupt interfaces on InP(001), and has no native oxide, interlayer, hydrogen or fixed charge. Both of the channel's faces end in In. The insulator has just enough extra anions to take the electrons of the faces' cut bonds. The insulator was melted and quenched between the faces by the learned potential PET-MAD, with every mass set to 25 u, under restraints that keep the channel whole, its back bonds free of anions, the anions apart and the film unpolarised. Then r²SCAN relaxed it for up to about eight steps at one k-point, with the channel's inner planes held, and lined up the two sides by the potentials at their atoms. The insulator's edges are medians over 6 cells of the glass alone, which PET-MAD quenched and r²SCAN relaxed. They are from PBE0 with 1/ε∞ of exact exchange, in one snapshot of PET-MAD's zero-point and 300 K vibrations. The channel's edges are HSE06's at r²SCAN's lattice, with the valence edge raised as spin–orbit coupling raises r²SCAN's. The code is our DFT code, but for the channel's lattice and spin–orbit shift and the glass's ε∞, which are VASP's.", "check_against_measurements": {"summary": "This method failed its check, against internal photoemission from one group on 12 channels and photoemission from seven groups on silicon. Between channels, a change in the insulator's conduction edge over the channel's valence edge was 0.68 eV off (root mean square), where 0.5 was allowed and predicting no change gives 0.70. A change of insulator was 0.69 eV off for electrons, against 0.64, and 0.87 for holes, against 0.92. Without silica, both were about twice as far off as predicting no change. Against internal photoemission, the conduction edges of insulators other than silica lay 0.5 eV too low on silicon, on average, and 0.5 eV too high on germanium. Barriers for holes were 0.7 eV too high on average, and Al₂O₃'s and HfO₂'s on silicon 0.9 to 2.3 eV too high. Nine of the alloy channels weren't compared, SiGe among them. The channel's gap, which the barrier for electrons subtracts, is unchecked, as are the density, the permittivity and the bonds.", "properties": {}}, "caveats": ["The potential feels no long-range field, and it sets where the ions near the interface end up, and so the interface's dipole. Melting eight pairs again in r²SCAN moved their mean barriers by up to 0.7 eV, and the standard errors leave that out.", "A stack has a gap if r²SCAN gives it over 0.3 eV at its one k-point. The others are averaged in, and the mean is unsound if they are the majority.", "By our own rule, a cell is partly crystallised if its cations' strongest Bragg peak is over half a perfect crystal's. Glassy ones have 0.15 to 0.4 of it, and some lie between.", "The hybrid's gaps of these glasses can miss those of real films by about 2 eV either way. Silica's is 9.9 eV against a measured 8.9 (Afanas'ev and Stesmans, 2000)."], "this_stack": {"electron_barrier_ev": 2.652, "hole_barrier_ev": 2.355, "r2scan_gap_at_one_k_point_ev": 1.432}, "mean_of_all_stacks": {"electron_barrier_ev": 2.895, "hole_barrier_ev": 2.113, "percent_with_a_gap": 90.0}, "partly_crystallised": false, "strongest_bragg_peak_of_the_cations": 0.186, "mean_atom_of_the_channel_faces": {"bonds_to_insulator_anions": 2.312, "bonds_to_insulator_cations": 0.25, "bonds_along_the_face": 0.0, "share_with_under_four_bonds": 0.062}, "largest_force_left_ev_angstrom": 0.093, "quench_ps": 13.8, "structure_from_learned_potential": {"lattice_angstrom": [[11.81, 0.0, 0.0], [0.0, 11.81, 0.0], [0.0, 0.0, 36.193]], "sites_fractional": [["In", 0.9932, 0.9863, 0.41], ["In", 0.2045, 0.2147, 0.41], ["In", 0.0102, 0.5226, 0.4059], ["In", 0.2645, 0.7264, 0.4136], ["In", 0.4648, 0.9722, 0.4092], ["In", 0.7695, 0.2766, 0.4025], ["In", 0.4793, 0.5241, 0.4154], ["In", 0.7538, 0.7708, 0.4097], ["P", 0.1263, 0.377, 0.3681], ["P", 0.3652, 0.1244, 0.3702], ["P", 0.1324, 0.8659, 0.3718], ["P", 0.3761, 0.6244, 0.3633], ["P", 0.6152, 0.385, 0.3691], ["P", 0.8738, 0.1229, 0.3673], ["P", 0.6162, 0.8782, 0.3684], ["P", 0.8685, 0.636, 0.3681], ["In", 0.9995, 0.2505, 0.3269], ["In", 0.2451, 0.9952, 0.3277], ["In", 0.003, 0.7546, 0.3278], ["In", 0.2484, 0.496, 0.3254], ["In", 0.4992, 0.2502, 0.3279], ["In", 0.7467, 0.0017, 0.3269], ["In", 0.5029, 0.7515, 0.3252], ["In", 0.7483, 0.5008, 0.3273], ["P", 0.125, 0.125, 0.2855], ["P", 0.375, 0.375, 0.2855], ["P", 0.125, 0.625, 0.2855], ["P", 0.375, 0.875, 0.2855], ["P", 0.625, 0.125, 0.2855], ["P", 0.875, 0.375, 0.2855], ["P", 0.625, 0.625, 0.2855], ["P", 0.875, 0.875, 0.2855], ["In", 0.0, 0.0, 0.2447], ["In", 0.25, 0.25, 0.2447], ["In", 0.0, 0.5, 0.2447], ["In", 0.25, 0.75, 0.2447], ["In", 0.5, 0.0, 0.2447], ["In", 0.75, 0.25, 0.2447], ["In", 0.5, 0.5, 0.2447], ["In", 0.75, 0.75, 0.2447], ["P", 0.125, 0.375, 0.2039], ["P", 0.375, 0.125, 0.2039], ["P", 0.125, 0.875, 0.2039], ["P", 0.375, 0.625, 0.2039], ["P", 0.625, 0.375, 0.2039], ["P", 0.875, 0.125, 0.2039], ["P", 0.625, 0.875, 0.2039], ["P", 0.875, 0.625, 0.2039], ["In", 0.0, 0.25, 0.1632], ["In", 0.25, 0.0, 0.1632], ["In", 0.0, 0.75, 0.1632], ["In", 0.25, 0.5, 0.1632], ["In", 0.5, 0.25, 0.1632], ["In", 0.75, 0.0, 0.1632], ["In", 0.5, 0.75, 0.1632], ["In", 0.75, 0.5, 0.1632], ["P", 0.125, 0.125, 0.1224], ["P", 0.375, 0.375, 0.1224], ["P", 0.125, 0.625, 0.1224], ["P", 0.375, 0.875, 0.1224], ["P", 0.625, 0.125, 0.1224], ["P", 0.875, 0.375, 0.1224], ["P", 0.625, 0.625, 0.1224], ["P", 0.875, 0.875, 0.1224], ["In", 0.9975, 0.0055, 0.0809], ["In", 0.2605, 0.2396, 0.0788], ["In", 0.0062, 0.4958, 0.0846], ["In", 0.2547, 0.75, 0.0825], ["In", 0.4926, 0.0082, 0.0806], ["In", 0.7454, 0.2467, 0.08], ["In", 0.5008, 0.4974, 0.0802], ["In", 0.7497, 0.7502, 0.0838], ["P", 0.1324, 0.3807, 0.0403], ["P", 0.3904, 0.1326, 0.0334], ["P", 0.1323, 0.8806, 0.0442], ["P", 0.3932, 0.6405, 0.0403], ["P", 0.6175, 0.3648, 0.0362], ["P", 0.8664, 0.121, 0.0351], ["P", 0.6265, 0.8783, 0.0467], ["P", 0.8779, 0.6197, 0.0472], ["In", 0.9608, 0.2949, 0.0097], ["In", 0.2671, 0.9863, 0.0003], ["In", 0.9979, 0.7528, 0.0115], ["In", 0.241, 0.5408, 0.0072], ["In", 0.5429, 0.2642, 0.9756], ["In", 0.7376, 0.9697, 0.9952], ["In", 0.5368, 0.7561, 0.9962], ["In", 0.7505, 0.5031, 0.0065], ["Ca", 0.521, 0.25, 0.459], ["O", 0.7248, 0.2618, 0.4579], ["Ca", 0.0525, 0.5111, 0.944], ["Si", 0.3139, 0.8487, 0.7091], ["O", 0.2545, 0.3162, 0.6518], ["O", 0.5824, 0.7723, 0.8551], ["Si", 0.9952, 0.0618, 0.6533], ["O", 0.435, 0.8298, 0.7922], ["Ca", 0.293, 0.9802, 0.4903], ["Ca", 0.7378, 0.4595, 0.4658], ["Si", 0.8672, 0.9308, 0.781], ["Ca", 0.3711, 0.0286, 0.7809], ["Ca", 0.4859, 0.7504, 0.4806], ["Ca", 0.746, 0.1697, 0.922], ["Ca", 0.9637, 0.272, 0.4639], ["O", 0.2403, 0.6407, 0.5226], ["O", 0.8717, 0.0625, 0.7965], ["Ca", 0.8487, 0.9765, 0.591], ["Ca", 0.7515, 0.4278, 0.5855], ["Ca", 0.5033, 0.9725, 0.9403], ["O", 0.3011, 0.7481, 0.7415], ["O", 0.5437, 0.1656, 0.514], ["Si", 0.535, 0.6646, 0.8786], ["O", 0.4723, 0.0257, 0.8806], ["O", 0.4448, 0.7225, 0.5451], ["O", 0.9994, 0.0447, 0.6976], ["O", 0.3699, 0.9673, 0.7217], ["O", 0.6371, 0.6239, 0.9053], ["Ca", 0.2971, 0.574, 0.8637], ["Si", 0.5419, 0.798, 0.6677], ["O", 0.6392, 0.332, 0.9306], ["O", 0.5969, 0.9173, 0.6801], ["Ca", 0.973, 0.5869, 0.6449], ["Ca", 0.2247, 0.5075, 0.4796], ["O", 0.2154, 0.1182, 0.7645], ["Si", 0.9888, 0.6826, 0.8883], ["O", 0.6092, 0.3355, 0.7674], ["O", 0.8817, 0.8552, 0.9811], ["Si", 0.6371, 0.1568, 0.606], ["O", 0.5459, 0.7689, 0.6243], ["O", 0.3166, 0.4481, 0.595], ["Ca", 0.3942, 0.8564, 0.8551], ["O", 0.4872, 0.5607, 0.8522], ["Si", 0.6145, 0.2935, 0.7246], ["O", 0.1472, 0.0393, 0.9636], ["Ca", 0.8011, 0.2853, 0.6653], ["Si", 0.3632, 0.7167, 0.7823], ["Si", 0.3066, 0.7358, 0.5478], ["Si", 0.0422, 0.0546, 0.5136], ["Ca", 0.0573, 0.2232, 0.573], ["O", 0.9081, 0.5895, 0.9108], ["O", 0.9157, 0.0853, 0.9182], ["O", 0.6674, 0.6355, 0.9829], ["Ca", 0.0921, 0.7453, 0.4924], ["Ca", 0.7075, 0.1769, 0.7895], ["Ca", 0.3563, 0.1942, 0.8842], ["O", 0.7288, 0.2361, 0.583], ["O", 0.0621, 0.135, 0.4295], ["Ca", 0.0054, 0.9328, 0.9404], ["O", 0.0362, 0.5356, 0.508], ["Si", 0.2287, 0.1916, 0.6332], ["Ca", 0.7662, 0.7372, 0.939], ["Ca", 0.4768, 0.077, 0.6764], ["O", 0.0525, 0.9553, 0.8514], ["O", 0.4124, 0.707, 0.8977], ["O", 0.7841, 0.9146, 0.7449], ["O", 0.2694, 0.6988, 0.8152], ["O", 0.5087, 0.2088, 0.6032], ["O", 0.9294, 0.1289, 0.5049], ["Si", 0.9409, 0.4761, 0.5328], ["Ca", 0.585, 0.863, 0.5704], ["Ca", 0.4217, 0.6061, 0.7101], ["Ca", 0.264, 0.7476, 0.9362], ["O", 0.4324, 0.6031, 0.7719], ["Si", 0.5645, 0.0357, 0.4984], ["O", 0.9285, 0.8028, 0.9011], ["Ca", 0.125, 0.862, 0.5893], ["O", 0.1238, 0.6294, 0.4371], ["Ca", 0.6248, 0.8408, 0.7992], ["Ca", 0.8, 0.859, 0.4895], ["Ca", 0.7492, 0.0349, 0.6922], ["O", 0.3001, 0.5057, 0.9536], ["O", 0.1482, 0.5154, 0.6381], ["Si", 0.2268, 0.2493, 0.4885], ["O", 0.8476, 0.3917, 0.5136], ["O", 0.8401, 0.4523, 0.6394], ["O", 0.3322, 0.3949, 0.8892], ["O", 0.3587, 0.8644, 0.4409], ["O", 0.6519, 0.3949, 0.6951], ["O", 0.4033, 0.7878, 0.6799], ["O", 0.0082, 0.9398, 0.633], ["O", 0.8167, 0.8567, 0.8155], ["Ca", 0.7566, 0.475, 0.9095], ["O", 0.6945, 0.0834, 0.8691], ["Ca", 0.7483, 0.1924, 0.518], ["O", 0.0859, 0.9546, 0.4872], ["O", 0.8756, 0.8787, 0.4336], ["O", 0.6744, 0.7309, 0.4597], ["O", 0.3813, 0.8627, 0.9743], ["O", 0.6269, 0.1034, 0.9666], ["O", 0.9353, 0.7697, 0.5223], ["O", 0.0285, 0.023, 0.5578], ["Ca", 0.1959, 0.0699, 0.7083], ["O", 0.8537, 0.577, 0.5519], ["O", 0.6385, 0.8629, 0.9583], ["O", 0.1469, 0.1598, 0.5135], ["O", 0.2937, 0.3392, 0.5133], ["O", 0.5462, 0.0513, 0.4531], ["Ca", 0.7857, 0.6498, 0.8351], ["O", 0.3005, 0.1011, 0.6557], ["O", 0.1599, 0.3464, 0.9351], ["O", 0.593, 0.6905, 0.692], ["O", 0.5505, 0.4405, 0.4576], ["O", 0.003, 0.4079, 0.5664], ["O", 0.6956, 0.6621, 0.7822], ["O", 0.885, 0.408, 0.4265], ["O", 0.5649, 0.041, 0.8108], ["Si", 0.5654, 0.0897, 0.8533], ["O", 0.7102, 0.4651, 0.85], ["Si", 0.8907, 0.7132, 0.5604], ["O", 0.254, 0.964, 0.8273], ["Ca", 0.8648, 0.9751, 0.8638], ["O", 0.7845, 0.7937, 0.5729], ["O", 0.6533, 0.1674, 0.6514], ["O", 0.3093, 0.1722, 0.4622], ["Si", 0.2943, 0.3828, 0.9328], ["Ca", 0.1517, 0.5527, 0.5736], ["Ca", 0.5063, 0.3466, 0.651], ["O", 0.3807, 0.28, 0.947], ["O", 0.6579, 0.0248, 0.5941], ["O", 0.2376, 0.2001, 0.5893], ["O", 0.8862, 0.4116, 0.9744], ["O", 0.8723, 0.1103, 0.6417], ["O", 0.3709, 0.502, 0.6621], ["Si", 0.1814, 0.9819, 0.8655], ["Ca", 0.095, 0.7915, 0.8149], ["O", 0.6934, 0.0006, 0.5101], ["O", 0.7181, 0.1958, 0.7254], ["O", 0.2661, 0.7123, 0.5902], ["O", 0.1509, 0.3268, 0.4601], ["O", 0.2285, 0.892, 0.8957], ["Ca", 0.0043, 0.8479, 0.7025], ["O", 0.4983, 0.2407, 0.7078], ["O", 0.5188, 0.2204, 0.8525], ["Ca", 0.0876, 0.1726, 0.9264], ["O", 0.5941, 0.4861, 0.6152], ["Ca", 0.0754, 0.0684, 0.796], ["O", 0.0898, 0.1603, 0.64], ["Ca", 0.751, 0.7277, 0.7281], ["Ca", 0.4466, 0.6084, 0.6044], ["Ca", 0.5909, 0.5103, 0.7967], ["O", 0.2464, 0.854, 0.5349], ["Ca", 0.6972, 0.553, 0.6613], ["O", 0.4793, 0.9378, 0.513], ["Ca", 0.3891, 0.2847, 0.5635], ["O", 0.9964, 0.7025, 0.5898], ["O", 0.1886, 0.1145, 0.8781], ["Si", 0.2667, 0.4493, 0.6376], ["O", 0.8906, 0.6966, 0.6885], ["O", 0.189, 0.8708, 0.6942], ["Ca", 0.5461, 0.3932, 0.8768], ["O", 0.1196, 0.6519, 0.9823], ["O", 0.9793, 0.6695, 0.8439], ["O", 0.3702, 0.6198, 0.45], ["O", 0.1202, 0.6526, 0.9009], ["O", 0.9977, 0.8918, 0.7701]]}, "structure_after_r2scan": {"lattice_angstrom": [[11.81, 0.0, 0.0], [0.0, 11.81, 0.0], [0.0, 0.0, 36.193]], "sites_fractional": [["In", 0.0019, 0.9775, 0.4174], ["In", 0.2051, 0.2148, 0.4075], ["In", 0.0084, 0.5161, 0.406], ["In", 0.2662, 0.719, 0.4115], ["In", 0.4648, 0.9664, 0.4085], ["In", 0.7713, 0.2693, 0.402], ["In", 0.4815, 0.5179, 0.4146], ["In", 0.7534, 0.7678, 0.4092], ["P", 0.1236, 0.3756, 0.3666], ["P", 0.3683, 0.1241, 0.3707], ["P", 0.1334, 0.8644, 0.3731], ["P", 0.3798, 0.6182, 0.3621], ["P", 0.6187, 0.3838, 0.3692], ["P", 0.8782, 0.1142, 0.3691], ["P", 0.6169, 0.8769, 0.3678], ["P", 0.8694, 0.633, 0.3681], ["In", 0.9952, 0.2459, 0.3272], ["In", 0.2445, 0.9946, 0.3283], ["In", 0.0032, 0.7549, 0.3284], ["In", 0.2468, 0.4948, 0.3249], ["In", 0.5003, 0.251, 0.3279], ["In", 0.7484, 0.0029, 0.3272], ["In", 0.5026, 0.7508, 0.325], ["In", 0.7488, 0.5003, 0.3271], ["P", 0.125, 0.125, 0.2855], ["P", 0.375, 0.375, 0.2855], ["P", 0.125, 0.625, 0.2855], ["P", 0.375, 0.875, 0.2855], ["P", 0.625, 0.125, 0.2855], ["P", 0.875, 0.375, 0.2855], ["P", 0.625, 0.625, 0.2855], ["P", 0.875, 0.875, 0.2855], ["In", 0.0, 0.0, 0.2447], ["In", 0.25, 0.25, 0.2447], ["In", 0.0, 0.5, 0.2447], ["In", 0.25, 0.75, 0.2447], ["In", 0.5, 0.0, 0.2447], ["In", 0.75, 0.25, 0.2447], ["In", 0.5, 0.5, 0.2447], ["In", 0.75, 0.75, 0.2447], ["P", 0.125, 0.375, 0.2039], ["P", 0.375, 0.125, 0.2039], ["P", 0.125, 0.875, 0.2039], ["P", 0.375, 0.625, 0.2039], ["P", 0.625, 0.375, 0.2039], ["P", 0.875, 0.125, 0.2039], ["P", 0.625, 0.875, 0.2039], ["P", 0.875, 0.625, 0.2039], ["In", 0.0, 0.25, 0.1632], ["In", 0.25, 0.0, 0.1632], ["In", 0.0, 0.75, 0.1632], ["In", 0.25, 0.5, 0.1632], ["In", 0.5, 0.25, 0.1632], ["In", 0.75, 0.0, 0.1632], ["In", 0.5, 0.75, 0.1632], ["In", 0.75, 0.5, 0.1632], ["P", 0.125, 0.125, 0.1224], ["P", 0.375, 0.375, 0.1224], ["P", 0.125, 0.625, 0.1224], ["P", 0.375, 0.875, 0.1224], ["P", 0.625, 0.125, 0.1224], ["P", 0.875, 0.375, 0.1224], ["P", 0.625, 0.625, 0.1224], ["P", 0.875, 0.875, 0.1224], ["In", 0.9978, 0.0057, 0.0806], ["In", 0.2594, 0.2402, 0.0783], ["In", 0.0075, 0.4946, 0.084], ["In", 0.2555, 0.7487, 0.0825], ["In", 0.4922, 0.0087, 0.0802], ["In", 0.7458, 0.2464, 0.0796], ["In", 0.5006, 0.4969, 0.0799], ["In", 0.7496, 0.7503, 0.0836], ["P", 0.1318, 0.381, 0.0384], ["P", 0.3899, 0.1325, 0.0325], ["P", 0.1323, 0.8791, 0.0441], ["P", 0.3945, 0.6412, 0.0396], ["P", 0.6171, 0.3639, 0.0353], ["P", 0.8668, 0.1211, 0.0342], ["P", 0.6254, 0.8773, 0.046], ["P", 0.8773, 0.6192, 0.0468], ["In", 0.9556, 0.2996, 0.0087], ["In", 0.2692, 0.9811, 0.0001], ["In", 0.9981, 0.7514, 0.0109], ["In", 0.2412, 0.543, 0.006], ["In", 0.5459, 0.2632, 0.9742], ["In", 0.7363, 0.9694, 0.9945], ["In", 0.5376, 0.756, 0.9948], ["In", 0.7493, 0.5041, 0.0059], ["Ca", 0.5166, 0.2389, 0.4578], ["O", 0.7161, 0.2542, 0.4564], ["Ca", 0.0574, 0.5109, 0.9427], ["Si", 0.3216, 0.8414, 0.7059], ["O", 0.2784, 0.296, 0.6474], ["O", 0.5891, 0.7693, 0.852], ["Si", 0.0035, 0.0524, 0.6485], ["O", 0.4416, 0.8276, 0.7889], ["Ca", 0.292, 0.968, 0.4881], ["Ca", 0.7329, 0.4459, 0.4655], ["Si", 0.8756, 0.924, 0.7788], ["Ca", 0.3801, 0.0318, 0.7761], ["Ca", 0.485, 0.7441, 0.4791], ["Ca", 0.7487, 0.1681, 0.92], ["Ca", 0.9701, 0.2678, 0.4639], ["O", 0.2415, 0.6235, 0.5211], ["O", 0.8826, 0.0571, 0.7928], ["Ca", 0.8525, 0.9662, 0.5874], ["Ca", 0.7563, 0.4127, 0.5826], ["Ca", 0.5038, 0.9721, 0.939], ["O", 0.3067, 0.7429, 0.7387], ["O", 0.5391, 0.1575, 0.5141], ["Si", 0.5402, 0.664, 0.8763], ["O", 0.4838, 0.0263, 0.8788], ["O", 0.4439, 0.7111, 0.5429], ["O", 0.9908, 0.0319, 0.6926], ["O", 0.3776, 0.9601, 0.7181], ["O", 0.6423, 0.6227, 0.9029], ["Ca", 0.3034, 0.5746, 0.8621], ["Si", 0.5512, 0.7847, 0.6657], ["O", 0.6424, 0.3306, 0.9293], ["O", 0.6102, 0.9023, 0.678], ["Ca", 0.9806, 0.5731, 0.6427], ["Ca", 0.2323, 0.497, 0.4767], ["O", 0.2201, 0.1104, 0.7579], ["Si", 0.9913, 0.6818, 0.8871], ["O", 0.621, 0.3289, 0.7646], ["O", 0.88, 0.8531, 0.9804], ["Si", 0.6434, 0.1428, 0.6045], ["O", 0.5542, 0.7534, 0.6224], ["O", 0.3272, 0.4346, 0.5921], ["Ca", 0.4035, 0.8594, 0.8516], ["O", 0.4923, 0.5599, 0.8501], ["Si", 0.6254, 0.2828, 0.7223], ["O", 0.1526, 0.0261, 0.9612], ["Ca", 0.8117, 0.2758, 0.663], ["Si", 0.3691, 0.7143, 0.7797], ["Si", 0.3058, 0.7207, 0.5457], ["Si", 0.0335, 0.0482, 0.5082], ["Ca", 0.059, 0.2081, 0.5738], ["O", 0.9115, 0.5906, 0.9104], ["O", 0.9198, 0.0844, 0.9163], ["O", 0.6664, 0.6346, 0.9811], ["Ca", 0.0958, 0.7297, 0.4901], ["Ca", 0.7188, 0.1723, 0.788], ["Ca", 0.3621, 0.1953, 0.8819], ["O", 0.7279, 0.2225, 0.579], ["O", 0.0644, 0.1362, 0.4273], ["Ca", 0.0022, 0.9309, 0.9403], ["O", 0.0374, 0.5146, 0.5042], ["Si", 0.2476, 0.1714, 0.6291], ["Ca", 0.7674, 0.7367, 0.9381], ["Ca", 0.4918, 0.0626, 0.6732], ["O", 0.0635, 0.9548, 0.8476], ["O", 0.4187, 0.7081, 0.8953], ["O", 0.7918, 0.904, 0.7431], ["O", 0.2752, 0.6984, 0.8127], ["O", 0.5132, 0.1915, 0.6036], ["O", 0.9162, 0.1053, 0.495], ["Si", 0.9429, 0.4599, 0.5305], ["Ca", 0.5878, 0.852, 0.5685], ["Ca", 0.4245, 0.5976, 0.708], ["Ca", 0.2677, 0.7507, 0.9336], ["O", 0.4381, 0.5999, 0.7697], ["Si", 0.5581, 0.0267, 0.499], ["O", 0.933, 0.8037, 0.899], ["Ca", 0.1261, 0.8428, 0.5865], ["O", 0.1263, 0.6221, 0.4355], ["Ca", 0.6321, 0.837, 0.7962], ["Ca", 0.7977, 0.8496, 0.49], ["Ca", 0.7634, 0.0243, 0.6918], ["O", 0.2993, 0.5052, 0.9522], ["O", 0.1536, 0.4883, 0.6349], ["Si", 0.2241, 0.2419, 0.4878], ["O", 0.8483, 0.3744, 0.5123], ["O", 0.8446, 0.4427, 0.6365], ["O", 0.3356, 0.396, 0.8876], ["O", 0.3591, 0.857, 0.4393], ["O", 0.6589, 0.3819, 0.6917], ["O", 0.4123, 0.7785, 0.6775], ["O", 0.0129, 0.9304, 0.6282], ["O", 0.8243, 0.8543, 0.814], ["Ca", 0.7619, 0.4732, 0.909], ["O", 0.7042, 0.0892, 0.8649], ["Ca", 0.7469, 0.1794, 0.5149], ["O", 0.0857, 0.9515, 0.4811], ["O", 0.8759, 0.8695, 0.4346], ["O", 0.6715, 0.7256, 0.4584], ["O", 0.3839, 0.86, 0.9731], ["O", 0.6288, 0.1025, 0.9648], ["O", 0.9387, 0.7542, 0.5189], ["O", 0.0211, 0.0157, 0.552], ["Ca", 0.2029, 0.0605, 0.7021], ["O", 0.856, 0.5625, 0.5486], ["O", 0.6398, 0.863, 0.9568], ["O", 0.1249, 0.1639, 0.5098], ["O", 0.285, 0.3304, 0.5147], ["O", 0.5428, 0.0418, 0.4537], ["Ca", 0.7868, 0.6461, 0.8346], ["O", 0.3194, 0.079, 0.6503], ["O", 0.163, 0.3436, 0.9332], ["O", 0.5998, 0.6766, 0.6901], ["O", 0.543, 0.4292, 0.4576], ["O", 0.0047, 0.3928, 0.5644], ["O", 0.7025, 0.6561, 0.7804], ["O", 0.8847, 0.4003, 0.4269], ["O", 0.5714, 0.0402, 0.8084], ["Si", 0.5728, 0.0916, 0.8506], ["O", 0.7156, 0.4608, 0.8492], ["Si", 0.8931, 0.6988, 0.557], ["O", 0.2676, 0.9786, 0.8248], ["Ca", 0.8745, 0.9768, 0.8611], ["O", 0.7869, 0.7811, 0.5683], ["O", 0.6693, 0.1532, 0.6493], ["O", 0.3085, 0.1578, 0.4654], ["Si", 0.2965, 0.3823, 0.9311], ["Ca", 0.1598, 0.5269, 0.5703], ["Ca", 0.5107, 0.3325, 0.6493], ["O", 0.3845, 0.2803, 0.9452], ["O", 0.6627, 0.0104, 0.5931], ["O", 0.245, 0.1806, 0.5851], ["O", 0.8841, 0.4154, 0.9726], ["O", 0.8949, 0.1165, 0.6316], ["O", 0.3765, 0.4902, 0.6598], ["Si", 0.1913, 0.9839, 0.8627], ["Ca", 0.0973, 0.7844, 0.8146], ["O", 0.6858, 0.9881, 0.5108], ["O", 0.7321, 0.1883, 0.7234], ["O", 0.2661, 0.6974, 0.5882], ["O", 0.1618, 0.3215, 0.4563], ["O", 0.2408, 0.8885, 0.8905], ["Ca", 0.0128, 0.8363, 0.7011], ["O", 0.5108, 0.2239, 0.7065], ["O", 0.5238, 0.2215, 0.85], ["Ca", 0.094, 0.1679, 0.9266], ["O", 0.598, 0.4702, 0.6118], ["Ca", 0.0864, 0.061, 0.7919], ["O", 0.1115, 0.1421, 0.6407], ["Ca", 0.7592, 0.7162, 0.7257], ["Ca", 0.4522, 0.5946, 0.6013], ["Ca", 0.5963, 0.5044, 0.7945], ["O", 0.2413, 0.8361, 0.5315], ["Ca", 0.6991, 0.5404, 0.6576], ["O", 0.4716, 0.9302, 0.5134], ["Ca", 0.401, 0.2653, 0.5597], ["O", 0.9974, 0.6879, 0.5869], ["O", 0.1945, 0.1132, 0.8784], ["Si", 0.2773, 0.4317, 0.6346], ["O", 0.9023, 0.6858, 0.6867], ["O", 0.1968, 0.8628, 0.6902], ["Ca", 0.5514, 0.3934, 0.8757], ["O", 0.1204, 0.6535, 0.9809], ["O", 0.9798, 0.6651, 0.8428], ["O", 0.3717, 0.6141, 0.4487], ["O", 0.1233, 0.6533, 0.8991], ["O", 0.0054, 0.8826, 0.7678]]}, "definitions": "The barrier for holes is the channel's valence edge less the insulator's, and that for electrons is the insulator's conduction edge less the channel's. By our own rule, the glass's valence edge passes over one filled level for every 20 anions, which in oxides usually puts it 0.2 to 0.7 eV under the highest, and with nitrogen can put it further. Its conduction edge passes over up to as many empty levels that are spread over fewer than ten atoms.", "run_times": ["r²SCAN and HSE06 on the channel's crystal in our DFT code (8 atoms): 28 s on 16 vCPUs (AMD EPYC).", "melt, quench and vibrations of the glass with PET-MAD, 6 runs (115 atoms): 1,193 to 2,113 s each on 4 vCPUs (Intel Xeon).", "r²SCAN relaxation of the glass in our DFT code, 6 runs (115 atoms): 186 to 749 s each on 16 vCPUs (AMD EPYC).", "levels of the glass in our DFT code, once with HSE06 and twice with dielectric-dependent PBE0, 6 runs (115 atoms): 310 to 515 s each on 16 vCPUs (AMD EPYC).", "melt and quench of the insulator on the channel with PET-MAD, 10 runs (254 atoms): 796 to 2,909 s each on 16 vCPUs (AMD EPYC, Intel Xeon).", "r²SCAN relaxation of the stack in our DFT code, 10 runs (254 atoms): 269 to 542 s each on 16 vCPUs (AMD EPYC, Intel Xeon)."]}